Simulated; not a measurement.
{"property": "binding energies and charge levels of a defect pair", "host": "zinc-blende GaAs", "formula": "GaAs", "space_group": "F-43m", "defect": "a vacancy of As next to an interstitial H", "symbol": "v_As–H_i", "method": "The defects' values and the gaps are calculated by DFT, and not measured. The main ones are the hybrid HSE06's, with r²SCAN's beside them where those were obtained. The program is the DFT code, a plane-wave PAW code, at 420 eV, with one mean-value k-point in each supercell. In every functional the cell is held at r²SCAN's lattice, and the host's sites and the distances between them are r²SCAN's. At each charge r²SCAN relaxed many starts in the small cell (sites, bonds made or broken, spins and random moves), and the best of those in the main cell. HSE06 then relaxed the best few at the charges that might be stable, with further starts where a carrier might settle on one atom. In the main cell the lowest states' energies add r²SCAN's change from that k-point to a 2×2×2 mesh. Charged cells have Kumagai and Oba's correction (Phys. Rev. B 89, 195205), by our own code, with the static permittivity. Band edges are the perfect crystal's in the same functional, a hybrid's from a coarse mesh plus r²SCAN's change to a fine one, and they aren't shifted to the measured gap. As a check of the size, r²SCAN's lowest structures were relaxed again in the large cell. There is no spin–orbit coupling, dispersion term or vibrational energy. Each run's spin is collinear and fixed. Open shells with no net spin were tried only on dangling bonds in a covalent crystal, or where some moments had turned over by themselves. Holes on separate anions were mostly tried only with parallel spins, so their net spin is undecided.", "known_error": "Against 60 measured levels of pairs, most of them in Si and none a deep one in an oxide, this method's HSE06 missed by 0.09 eV on average and by at most 0.42, so close levels or spins may be in the wrong order, and 14 of the 60 came out metastable or at or beyond a band's edge. Against 18 measured binding energies HSE06 missed by 0.21 eV on average and by at most 0.74, nearly always binding too strongly. Other functionals' values weren't checked against measurements. Levels in wide-gap oxides and nitrides are probably less sure, since they move with the share of exact exchange. The large cell moved about 95% of r²SCAN's levels and bindings by 0.09 eV or less, though it tends to move a layered host's further. Searching 61 defects again, with three times the random moves, found a lower state in HSE06 for 5 of them, by 0.2 to 0.5 eV, and at 7 of 183 stable charges.", "definitions": "The two parts are nearest neighbours of their kinds of site, and an interstitial lies beside its partner or on an atom beside it. A binding energy is the separate parts' energy less the pair's, so it's positive where they attract. At a fixed charge the parts share it in the cheapest way that their counted states allow, which may leave a hole (h⁺) or an electron (e⁻) to the crystal. At a given Fermi level each has its own stable charge, and electrons come and go at that level. A neutral defect is the lowest of its neutral state and its charged ones with their carriers given to the crystal, at the band's edge or self-trapped. Each charge has the lowest sites, shape and spin that were found for it, so a level may join states on unlike sites. Levels are thermodynamic. Stable charges, structures and unlabelled values are HSE06's. A level at or just beyond an edge is of a localised state, and may lie inside the real gap, above all where HSE06's is too narrow. Another functional's values are for the same charges, from its own valence band, and may lie outside its own gap. They're left out where no such state was obtained in it, or its lowest isn't counted. A state isn't counted if a carrier has over 30% of its weight spread on the far half of the atoms, so shallow, hydrogen-like levels are missing, and such a donor or acceptor shows as charged across the gap. Nor is one in which the host breaks down at an extreme charge, by joining its anions with more holes than the parts bring or by further atoms leaving their sites, though most that have a milder charge's shape do count, as do most pairs with v_O at +2. Such states weren't searched in full. A state's energy is its cell's less the perfect cell's, with its electrons exchanged at the valence band's top and no reservoir for its atoms. Its nearest atoms are in Å from its middle. An atom's moment is the spin in its share of the cell, which can be a neighbour's dangling bond's. A small v is a vacancy.", "notes_with_values_in_HSE06_unless_they_name_another_method": ["Some of these results are doubtful; see the notes after them."], "band_gap_eV": {"HSE06": 1.35, "r2SCAN": 0.96}, "binding_energies": {"at_fixed_charge": [{"reaction": "v_As(+1) + H_i(+1) → v_As–H_i(+2)", "binding_eV": {"HSE06": 1.46, "r2SCAN": 1.43, "r2SCAN_in_the_large_cell": 1.42}}, {"reaction": "v_As(-1) + H_i(+1) → v_As–H_i(0)", "binding_eV": {"HSE06": 1.88, "r2SCAN": 1.87, "r2SCAN_in_the_large_cell": 1.85}}, {"reaction": "v_As(-1) + H_i(-1) → v_As–H_i(-2)", "binding_eV": {"HSE06": 1.47}}], "by_fermi_level_in_HSE06": [{"fermi_level": "the valence band's top", "reaction": "v_As(+3) + H_i(+1) + 2 e⁻ → v_As–H_i(+2)", "binding_eV": {"HSE06": 1.32}}, {"fermi_level": "mid-gap", "reaction": "v_As(+1) + H_i(+1) + 2 e⁻ → v_As–H_i(0)", "binding_eV": {"HSE06": 1.67}}, {"fermi_level": "the conduction band's bottom", "reaction": "v_As(-1) + H_i(-1) → v_As–H_i(-2)", "binding_eV": {"HSE06": 1.47}}], "between_neutral_defects_in_HSE06": {"binding_eV": {"HSE06": 2.62}, "with_their_carriers_in_the_crystal": ["H_i(+1)"]}}, "stable_charges_in_HSE06": [2, 0, -2], "charge_transition_levels": [{"transition": "(+2/0)", "above_valence_band_eV": {"HSE06": 0.57, "r2SCAN": 0.34, "r2SCAN_in_the_large_cell": 0.34}, "below_conduction_band_in_HSE06_eV": 0.78}, {"transition": "(0/-2)", "above_valence_band_eV": {"HSE06": 1.11}, "below_conduction_band_in_HSE06_eV": 0.24}], "levels_of_metastable_charges_between": [{"transition": "(+2/+1)", "above_valence_band_eV": {"HSE06": 0.81, "r2SCAN": 0.53}, "below_conduction_band_in_HSE06_eV": 0.54}, {"transition": "(+1/0)", "above_valence_band_eV": {"HSE06": 0.33, "r2SCAN": 0.15}, "below_conduction_band_in_HSE06_eV": 1.02}, {"transition": "(0/-1)", "above_valence_band_eV": {"HSE06": 1.18, "r2SCAN": 0.92}, "below_conduction_band_in_HSE06_eV": 0.17}, {"transition": "(-1/-2)", "above_valence_band_eV": {"HSE06": 1.04}, "below_conduction_band_in_HSE06_eV": 0.31}], "parts_alone": {"v_As": {"stable_charges_in_HSE06": [3, 1, -1], "charge_transition_levels": [{"transition": "(+3/+1)", "above_valence_band_eV": {"HSE06": 0.07, "r2SCAN": -0.16, "r2SCAN_in_the_large_cell": -0.15}, "below_conduction_band_in_HSE06_eV": 1.28}, {"transition": "(+1/-1)", "above_valence_band_eV": {"HSE06": 0.78, "r2SCAN": 0.56, "r2SCAN_in_the_large_cell": 0.55}, "below_conduction_band_in_HSE06_eV": 0.57}], "levels_of_metastable_charges_between": [{"transition": "(+3/+2)", "above_valence_band_eV": {"HSE06": 0.24, "r2SCAN": -0.03, "r2SCAN_in_the_large_cell": -0.03}, "below_conduction_band_in_HSE06_eV": 1.11}, {"transition": "(+1/0)", "above_valence_band_eV": {"HSE06": 0.95, "r2SCAN": 0.68, "r2SCAN_in_the_large_cell": 0.68}, "below_conduction_band_in_HSE06_eV": 0.4}, {"transition": "(0/-1)", "above_valence_band_eV": {"HSE06": 0.61, "r2SCAN": 0.43, "r2SCAN_in_the_large_cell": 0.41}, "below_conduction_band_in_HSE06_eV": 0.74}]}, "H_i": {"stable_charges_in_HSE06": [1, -1], "charge_transition_levels": [{"transition": "(+1/-1)", "above_valence_band_eV": {"HSE06": 0.91, "r2SCAN": 0.7, "r2SCAN_in_the_large_cell": 0.7}, "below_conduction_band_in_HSE06_eV": 0.44}], "levels_of_metastable_charges_between": [{"transition": "(0/-1)", "above_valence_band_eV": {"HSE06": 0.43, "r2SCAN": 0.3, "r2SCAN_in_the_large_cell": 0.31}, "below_conduction_band_in_HSE06_eV": 0.92}]}}, "states": [{"method": "HSE06, with r²SCAN's change to the finer mesh in its energy", "charge": 2, "stable_for_fermi_levels_eV": [0.0, 0.57], "net_spin_μB": 0, "structure": "One H lies between the sites, with 1 Ga at 1.61 Å. A 4-fold site of As is empty, 0.74 Å from the H.", "energy_eV": {"HSE06": 4843.543}, "of_which_Kumagai_Oba_correction_eV": 0.216, "nearest_atoms": ["H -0.22 0.21 0.21", "Ga -1.14 1.14 1.15", "Ga -1.48 -1.88 -1.88", "Ga 1.89 1.48 -1.88", "Ga 1.90 -1.90 1.50", "As -2.60 2.60 -0.19", "As -2.60 -0.20 2.60", "As 0.20 2.60 2.60"]}, {"method": "HSE06, with r²SCAN's change to the finer mesh in its energy", "charge": 1, "stable_for_fermi_levels_eV": null, "net_spin_μB": 1, "structure": "One H lies between the sites, with 1 Ga at 1.60 Å. A 4-fold site of As is empty, 0.83 Å from the H. Its largest moments, in μB, are 0.36 on Ga and 0.10 on H.", "energy_eV": {"HSE06": 4844.348}, "of_which_Kumagai_Oba_correction_eV": 0.022}, {"method": "HSE06, with r²SCAN's change to the finer mesh in its energy", "charge": 0, "stable_for_fermi_levels_eV": [0.57, 1.11], "net_spin_μB": 0, "structure": "One H lies between the sites, with 1 Ga at 1.57 Å. A 4-fold site of As is empty, 1.01 Å from the H. Of the host's other atoms, these have drawn together: Ga–Ga from 4.01 to 2.79 Å.", "energy_eV": {"HSE06": 4844.679}, "of_which_Kumagai_Oba_correction_eV": 0, "nearest_atoms": ["H 0.23 -0.40 0.21", "Ga 1.19 -1.14 1.20", "Ga 0.72 1.86 -1.22", "Ga -1.25 1.88 0.75", "Ga -1.87 -1.26 -1.85", "As 2.66 -2.50 -0.18", "As -0.20 -2.49 2.67"], "next_state_found": {"method": "HSE06, with r²SCAN's change to the finer mesh in its energy", "higher_by_eV": {"HSE06": 0.05}, "net_spin_μB": 0, "structure": "One H lies between the sites, with 2 Ga at 1.86 Å. A 4-fold site of As is empty, 1.26 Å from the H. Of the host's other atoms, these have drawn together: Ga–Ga from 4.01 to 2.80 Å."}}, {"method": "HSE06, with r²SCAN's change to the finer mesh in its energy", "charge": -1, "stable_for_fermi_levels_eV": null, "net_spin_μB": 1, "structure": "One H lies between the sites, with 1 Ga at 1.57 Å. A 4-fold site of As is empty, 1.03 Å from the H. Of the host's other atoms, these have drawn together: Ga–Ga from 4.01 to 2.73 Å. Its largest moments, in μB, are 0.36 on Ga.", "energy_eV": {"HSE06": 4845.858}, "of_which_Kumagai_Oba_correction_eV": 0.145}, {"method": "HSE06, with r²SCAN's change to the finer mesh in its energy", "charge": -2, "stable_for_fermi_levels_eV": [1.11, 1.35], "net_spin_μB": 0, "structure": "One Ga lies between the sites, with 1 H at 1.93 Å, 2 Ga at 2.51 Å and 3 As at 2.68 to 3.22 Å. One H lies between the sites, with 2 Ga at 1.59 to 1.93 Å. A 4-fold site of Ga is empty, 1.61 Å from the Ga and 2.77 Å from the H. A 4-fold site of As is empty, 1.10 Å from the Ga and 1.05 Å from the H. The two empty sites are 2.45 Å apart. Those two atoms are 1.93 Å apart.", "energy_eV": {"HSE06": 4846.9}, "of_which_Kumagai_Oba_correction_eV": 0.464, "nearest_atoms": ["Ga -0.35 0.35 -0.49", "H 0.91 -0.92 0.22", "Ga 1.90 -1.90 1.00", "As 0.35 2.21 2.04", "As -2.21 -0.35 2.04", "As -2.24 2.24 -0.61", "Ga -1.14 -1.65 -1.78", "Ga 1.65 1.14 -1.79", "As 0.41 -3.30 2.32", "As 3.30 -0.41 2.32", "As 3.25 -3.25 -0.54"], "next_state_found": {"method": "HSE06", "higher_by_eV": {"HSE06": 0.5}, "net_spin_μB": 2, "structure": "One H lies between the sites, with 1 Ga at 1.56 Å. A 4-fold site of As is empty, 1.02 Å from the H. Its largest moments, in μB, are 0.28 on Ga, 0.27 on Ga, 0.22 on Ga and 0.10 on H."}}], "search": {"charges_tried": [-4, -3, -2, -1, 0, 1, 2, 3, 4, 5, 6], "r2SCAN_relaxations_in_the_small_cell": 569, "r2SCAN_relaxations_in_the_main_cell": 93, "HSE06_relaxations": 21}, "host_crystal": {"lattice": "relaxed in r²SCAN", "primitive_cell_Å": ["2.8335 -2.8335 0.0000", "-2.8335 0.0000 -2.8333", "2.8335 2.8335 0.0000"], "atoms_Å": ["Ga 0.0000 0.0000 0.0000", "As 1.4167 -1.4167 -1.4167"], "static_permittivity_in_r2SCAN_xx_yy_zz": [13.6, 13.6, 13.6], "supercells": {"small": {"atoms": 64, "nearest_image_Å": 11.3}, "main": {"atoms": 216, "nearest_image_Å": 17.0, "matrix": [[3, 6, 3], [3, 0, 3], [3, 0, -3]], "k_point": [0.23, -0.23, -0.25]}, "large": {"atoms": 440, "nearest_image_Å": 23.7}}}, "notes_on_the_results": {"notes_with_values_in_HSE06_unless_they_name_another_method": ["v_As–H_i(-2) is metastable: in r²SCAN the same atoms are 0.71 eV lower as another defect, which isn't counted and wasn't itself searched. There: One Ga lies on a 4-fold site of As, with 3 Ga at 2.38 to 2.39 Å. One H lies between the sites, with 1 As at 1.51 Å. A 4-fold site of Ga is empty, 2.61 Å from the Ga and 1.14 Å from the H. Those two atoms are 3.17 Å apart.", "In r²SCAN, at some Fermi levels, the atoms of v_As–H_i are lower as another defect of charge -2, which isn't counted. There: One Ga lies on a 4-fold site of As, with 3 Ga at 2.38 to 2.39 Å. One H lies between the sites, with 1 As at 1.51 Å. A 4-fold site of Ga is empty, 2.61 Å from the Ga and 1.14 Å from the H. Those two atoms are 3.17 Å apart.", "In r²SCAN, at some Fermi levels, the atoms of v_As are lower as another defect of charge -3, which isn't counted. There: One Ga lies on a 4-fold site of As, with 3 Ga at 2.39 to 2.40 Å. A 4-fold site of Ga is empty, 2.54 Å from the Ga."]}, "run_times": ["search of many r²SCAN relaxations, four at a time, in the small cell, 16 runs (63 to 65 atoms): 747 to 3,227 s each on 16 vCPUs (AMD EPYC).", "r²SCAN relaxation, in the main cell: 72 s on 32 vCPUs (AMD EPYC).", "r²SCAN relaxation, in the main cell, 93 runs: 7 to 30 s each on one H100.", "HSE06 band edges, in the primitive cell (2 atoms): 15 s on 32 vCPUs (AMD EPYC).", "r²SCAN band edges, in the primitive cell, 2 runs (2 atoms): 6 to 25 s each on 32 vCPUs (AMD EPYC).", "HSE06 relaxation, in the main cell, 22 runs: 16 to 170 s each on one H100.", "r²SCAN single point, in the main cell on 2×2×2 k-points: 273 s on 32 vCPUs (AMD EPYC).", "r²SCAN single point, in the main cell on 2×2×2 k-points, 30 runs: 10 to 21 s each on one H100.", "r²SCAN single point, in the main cell, 9 runs: 5 to 8 s each on one H100.", "r²SCAN relaxation, in the large cell, 4 runs: 14 to 46 s each on one H100."]}